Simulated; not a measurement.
{"property": "hyperfine couplings of a paramagnetic defect, as ESR and ENDOR would see them", "host": "bixbyite In₂O₃", "formula": "In2O3", "defect": "C on a site of O next to an interstitial H", "symbol": "C_O–H_i", "charge": 0, "spin_S": "1/2", "method": "Every coupling is calculated by DFT, and not measured, in the plane-wave PAW program VASP 6.6.1 (a patched build), with the tensors as in Szász, Hornos, Marsman and Gali (Phys. Rev. B 88, 075202). Each is under its method's name: the screened hybrid HSE06; DD-PBE0, an unscreened hybrid with a share of 1/ε∞ = 0.232 of exact exchange (with ε∞ from r²SCAN in our DFT code); the meta-GGA r²SCAN; or the GGA PBEsol. With less exact exchange a trapped carrier tends to spread further. The cell has 160 sites, on r²SCAN's lattice from our DFT code, with one mean-value k-point, a cutoff of 400 eV and the PAW files C, H, In_d and O. The starting structure and the spin came from an earlier search over sites, shapes and spins, in r²SCAN and HSE06 in our DFT code. HSE06 relaxed it at that spin, aiming at forces under 0.05 eV/Å. Each method was then made self-consistent at that one structure and spin, from HSE06's orbitals. To show the one k-point's error, which is probably smaller in the hybrids, PBEsol was also run on a 2×2×2 Monkhorst–Pack mesh. The contact term includes VASP's perturbative term for the core's polarisation at C and O, which VASP finds with a GGA's potential in every method. It leaves out the frozen core's polarisation at In. The calculation is scalar-relativistic, with no spin–orbit coupling, and so has no g shift and no orbital term. It has no vibrations either. Nuclear spins, moments and abundances are from EasySpin's table, after Stone (IAEA INDC(NDS)-0658 and 0650).", "lab_check": "For nuclei other than transition-metal guests' own, the method passed its check against 73 measured couplings of 45 centres: HSE06's median error in a coupling's size was 7%, with 65 within 30%. DD-PBE0's was 7%, r²SCAN's 10% and PBEsol's 19%. HSE06's median error in 16 measured quadrupole couplings' sizes was 8%, and 58 of 71 centres had the point group of their source's model. Signs weren't checked, and many of the measured values were read from abstracts or from others' tables. Another 8 measured centres have no finished calculation.", "known_error": "In tests in HSE06 on a few centres, the largest coupling of the atom with the most spin changed by up to 7% in a cell twice as large (5 centres, in SiC, AlN, Si₃N₄ and HfO₂), by up to 3% with a higher cutoff and finer grids (9 centres), and by under 1% when relaxed further (10). In the first two of those tests, weaker couplings changed by up to 11% and 6%. All of those were at the Γ point. For five more centres in smaller cells of InGaZnO₄, In₂O₃ and ZnO, three of them at a mean-value point, the higher cutoff and finer grids changed none by over 4%. In narrower gaps the spin reaches further, and the errors are larger: for Se⁺ in Si, in PBEsol, 512 sites on a mesh changed the nearest Si's coupling by about 20%, and a weaker one by over a factor of two. Each PAW file was tested on a few small radicals or free ions, against all-electron X2C in PySCF in the same functional, with the coupling's operator by our own code. Each isotope below has VASP's error in a for the worst test with s-like spin, and for the worst with pure p or d spin, whose a comes from polarisation alone, where there was such a test. Those errors are percentages of the all-electron HSE06 value, and a positive one lies on the side away from zero. With p or d spin, much of r²SCAN's and PBEsol's difference from HSE06 in a is this error in the core's treatment, so b and the atoms' spins compare the functionals more fairly. The field gradients weren't tested in that way. Quadrupole couplings of B, Zn, Ga, Ge and In may be somewhat off. Searching 61 defects again, with three times the random moves, found a lower state at 7 of their 183 stable charges (4%).", "definitions": "Couplings are for H = S·A·I, with the state's whole spin S, and include the sign of the isotope's magnetic moment. The isotropic part a is the contact term. The axial part b is half of the dipolar principal value of largest size, so an axial tensor has a + 2b along its axis and a − b across it. At g = 2, 28.0 MHz splits a line by 1 mT. Vzz is the electric field gradient's principal value of largest size, and η is |Vxx − Vyy|/|Vzz|. In the methods other than HSE06, b and Vzz are from the principal values whose axes lie nearest to HSE06's. An atom's spin is the net spin, in electrons, of all the space that is nearer to it than to any other atom, so a vacancy's is shared among its neighbours. The parts by angular momentum are those within its PAW sphere, which misses much of a diffuse orbital and can take in some of a neighbour's. Places are in Å from the defect's middle. They and the axes are in the Cartesian frame of the primitive cell below. A small v is a vacancy.", "notes": ["In the search this charge was never the lowest, at any Fermi level in the gap, so it would be seen only out of equilibrium, as after light or irradiation."], "structure_in_HSE06": {"in_words": "One H lies between the sites, with 1 C at 1.10 Å, 2 O at 2.19 to 2.28 Å and 2 In at 2.21 to 2.41 Å. One C lies on a 4-fold site of O, with 1 H at 1.10 Å and 4 In at 2.16 to 2.48 Å. Those two atoms are 1.10 Å apart.", "atoms_as_element_x_y_z_spin": ["H 0.45 -0.30 0.07 0.07", "C -0.45 0.30 -0.07 0.65", "In 0.59 2.01 0.73 0.01", "O 1.73 0.35 1.72 0.03", "In -2.02 -1.04 0.69 0.01", "In 0.24 -1.15 -1.96 0.03", "O 1.77 -1.99 -0.73 0.01", "In -1.96 1.56 -1.44 0.01", "O -0.99 -2.50 -0.69 0.01", "In 3.12 -1.00 0.72 0.00", "O -0.63 -2.01 2.14 0.02", "O -0.99 0.38 -2.96 0.09", "O -0.66 3.20 -0.73 0.01", "In 0.56 -3.22 0.71 0.00", "O -3.36 -0.01 -0.73 0.00"]}, "spin_on_all_atoms_by_element": {"HSE06": {"C": 0.65, "H": 0.07, "In": 0.06, "O": 0.22}, "DD-PBE0": {"C": 0.65, "H": 0.07, "In": 0.06, "O": 0.23}, "r²SCAN": {"C": 0.64, "H": 0.06, "In": 0.05, "O": 0.25}, "PBEsol": {"C": 0.57, "H": 0.06, "In": 0.06, "O": 0.31}, "PBEsol on the mesh": {"C": 0.57, "H": 0.06, "In": 0.06, "O": 0.31}}, "isotopes": {"¹³C": {"I": "1/2", "γ/2π_MHz/T": 10.708, "natural_abundance_percent": 1.07, "tests_on_radicals": {"with s-like spin": {"all_electron_a_in_HSE06_MHz": 288, "VASP's_error_percent": {"HSE06": 1, "r²SCAN": 9, "PBEsol": 5}}, "with pure p spin": {"all_electron_a_in_HSE06_MHz": 83.2, "VASP's_error_percent": {"HSE06": 5, "r²SCAN": 40, "PBEsol": 19}}, "VASP's_error_in_b_in_HSE06_percent": 3}}, "¹H": {"I": "1/2", "γ/2π_MHz/T": 42.577, "natural_abundance_percent": 99.9885, "tests_on_radicals": {"with s-like spin": {"all_electron_a_in_HSE06_MHz": 1440, "VASP's_error_percent": {"HSE06": 0, "r²SCAN": 1, "PBEsol": 0}}}}, "¹¹⁵In": {"I": "9/2", "γ/2π_MHz/T": 9.386, "Q_barn": 0.77, "natural_abundance_percent": 95.71, "tests_on_radicals": {"with s-like spin": {"all_electron_a_in_HSE06_MHz": 3007, "VASP's_error_percent": {"HSE06": -3, "r²SCAN": 0, "PBEsol": 1}}, "with pure p spin": {"all_electron_a_in_HSE06_MHz": -489, "VASP's_error_percent": {"HSE06": -3, "r²SCAN": 2, "PBEsol": -2}}, "VASP's_error_in_b_in_HSE06_percent": 0}}, "¹⁷O": {"I": "5/2", "γ/2π_MHz/T": -5.774, "Q_barn": -0.0256, "natural_abundance_percent": 0.038, "tests_on_radicals": {"with s-like spin": {"all_electron_a_in_HSE06_MHz": -275, "VASP's_error_percent": {"HSE06": 3, "r²SCAN": 15, "PBEsol": 6}}, "with pure p spin": {"all_electron_a_in_HSE06_MHz": -58.8, "VASP's_error_percent": {"HSE06": 5, "r²SCAN": 69, "PBEsol": 19}}, "VASP's_error_in_b_in_HSE06_percent": 2}}}, "about_the_shells": "No symmetry was imposed on the runs. The approximate point group has those of the crystal's operations that keep the nearby atoms within 0.07 Å (0.2 Å in a flexible network, if its bonds match), and the main spins and their couplings within 15%, in HSE06 or on a mesh if one was run. Spins and tensors are averaged over it, since the supercell and its k-point often have less symmetry than the defect. Where they split like nuclei by more than that, the group found is too low. A shell is the nuclei of one element that lie about as far from the defect's middle and whose principal values match within about 5% of the largest, by symmetry or by chance. Its values are their mean, and its place, neighbours and axis are those of one of them. Only the defect's own atoms, those with the most spin and the most strongly coupled are given, and none that lies nearly as close to the defect's image in the next cell. The values are for one frozen structure, whose spin can be gathered on fewer atoms than ESR finds. A real centre that hops or tunnels between like distortions shows their average, and one on another of the host's sites may differ.", "approximate_point_group": "C1", "shells": [{"nucleus": "¹³C", "count": 1, "role": "the defect's own and the one with the most spin in HSE06", "place_Å": "-0.45 0.30 -0.07", "neighbours": "1 H at 1.10 Å and 4 In at 2.16 to 2.48 Å", "spin_on_each_atom": {"HSE06": 0.651, "DD-PBE0": 0.649, "r²SCAN": 0.642, "PBEsol": 0.571, "PBEsol on the mesh": 0.572}, "spin_in_its_sphere_in_HSE06": {"s": 0.02, "p": 0.338}, "isotropic_a_MHz": {"HSE06": 58.3, "DD-PBE0": 57.5, "r²SCAN": 121, "PBEsol": 55.8, "PBEsol on the mesh": 55.8}, "core's_part_of_a_in_HSE06_MHz": -68.9, "axial_b_MHz": {"HSE06": 59.7, "DD-PBE0": 59.6, "r²SCAN": 60.4, "PBEsol": 52.0, "PBEsol on the mesh": 52.1}, "principal_values_in_HSE06_MHz": [178, -2.7, -0.03], "axis_of_b_in_HSE06": "-0.04 0.01 1.00"}, {"nucleus": "¹H", "count": 1, "role": "the defect's own", "place_Å": "0.45 -0.30 0.07", "from_the_nearest_atom_with_the_most_spin_Å": 1.1, "neighbours": "1 C at 1.10 Å", "spin_on_each_atom": {"HSE06": 0.066, "DD-PBE0": 0.066, "r²SCAN": 0.06, "PBEsol": 0.057, "PBEsol on the mesh": 0.058}, "spin_in_its_sphere_in_HSE06": {"s": -0.009, "p": 0.006}, "isotropic_a_MHz": {"HSE06": -38.2, "DD-PBE0": -37.7, "r²SCAN": -38.8, "PBEsol": -27.0, "PBEsol on the mesh": -26.9}, "axial_b_MHz": {"HSE06": -15.8, "DD-PBE0": -15.7, "r²SCAN": -15.9, "PBEsol": -13.7, "PBEsol on the mesh": -13.7}, "principal_values_in_HSE06_MHz": [-69.7, -35.4, -9.58]}, {"nucleus": "¹¹⁵In", "count": 1, "place_Å": "0.59 2.01 0.73", "from_the_nearest_atom_with_the_most_spin_Å": 2.16, "neighbours": "5 O at 2.15 to 2.26 Å, 1 C at 2.16 Å and 1 H at 2.41 Å", "spin_on_each_atom": {"HSE06": 0.01, "DD-PBE0": 0.01, "r²SCAN": 0.01, "PBEsol": 0.012, "PBEsol on the mesh": 0.011}, "spin_in_its_sphere_in_HSE06": {"s": -0.003, "p": 0.004, "d": 0.007}, "isotropic_a_MHz": {"HSE06": -88.4, "DD-PBE0": -86.2, "r²SCAN": -91.7, "PBEsol": -68.3, "PBEsol on the mesh": -88.3}, "axial_b_MHz": {"HSE06": 12.4, "DD-PBE0": 12.5, "r²SCAN": 12.2, "PBEsol": 12.6, "PBEsol on the mesh": 11.3}, "principal_values_in_HSE06_MHz": [-102, -99.5, -63.5], "axis_of_b_in_HSE06": "0.61 0.78 -0.15", "quadrupole_coupling_eQVzz/h_MHz": {"HSE06": -310, "DD-PBE0": -309, "r²SCAN": -294, "PBEsol": -283, "PBEsol on the mesh": -284}, "η_in_HSE06": 0.05}, {"nucleus": "¹¹⁵In", "count": 1, "place_Å": "0.24 -1.15 -1.96", "from_the_nearest_atom_with_the_most_spin_Å": 2.48, "neighbours": "5 O at 2.12 to 2.22 Å, 1 H at 2.21 Å and 1 C at 2.48 Å", "spin_on_each_atom": {"HSE06": 0.028, "DD-PBE0": 0.028, "r²SCAN": 0.026, "PBEsol": 0.028, "PBEsol on the mesh": 0.028}, "spin_in_its_sphere_in_HSE06": {"s": 0.002, "p": 0.014, "d": 0.011}, "isotropic_a_MHz": {"HSE06": 34.1, "DD-PBE0": 32.2, "r²SCAN": -1.27, "PBEsol": 61.2, "PBEsol on the mesh": 65.7}, "axial_b_MHz": {"HSE06": 23.4, "DD-PBE0": 23.4, "r²SCAN": 21.9, "PBEsol": 21.0, "PBEsol on the mesh": 20.6}, "principal_values_in_HSE06_MHz": [80.8, 12.3, 9.15], "axis_of_b_in_HSE06": "-0.22 0.64 0.74", "quadrupole_coupling_eQVzz/h_MHz": {"HSE06": 199, "DD-PBE0": 199, "r²SCAN": 190, "PBEsol": 185, "PBEsol on the mesh": 185}, "η_in_HSE06": 0.19}, {"nucleus": "¹⁷O", "count": 1, "place_Å": "-0.99 0.38 -2.96", "from_the_nearest_atom_with_the_most_spin_Å": 2.94, "neighbours": "4 In at 2.15 to 2.24 Å", "spin_on_each_atom": {"HSE06": 0.088, "DD-PBE0": 0.088, "r²SCAN": 0.09, "PBEsol": 0.101, "PBEsol on the mesh": 0.101}, "spin_in_its_sphere_in_HSE06": {"s": 0.005, "p": 0.075}, "isotropic_a_MHz": {"HSE06": -38.6, "DD-PBE0": -38.0, "r²SCAN": -38.5, "PBEsol": -31.5, "PBEsol on the mesh": -31.8}, "core's_part_of_a_in_HSE06_MHz": 12.2, "axial_b_MHz": {"HSE06": -14.6, "DD-PBE0": -14.7, "r²SCAN": -14.8, "PBEsol": -15.7, "PBEsol on the mesh": -15.7}, "principal_values_in_HSE06_MHz": [-67.8, -24.1, -23.8], "axis_of_b_in_HSE06": "0.24 -0.11 0.96", "quadrupole_coupling_eQVzz/h_MHz": {"HSE06": -1.28, "DD-PBE0": -1.27, "r²SCAN": -1.18, "PBEsol": -1.33, "PBEsol on the mesh": -1.35}, "η_in_HSE06": 0.57}, {"nucleus": "¹¹⁵In", "count": 1, "place_Å": "-2.02 -1.04 0.69", "from_the_nearest_atom_with_the_most_spin_Å": 2.2, "neighbours": "5 O at 2.14 to 2.26 Å and 1 C at 2.20 Å", "spin_on_each_atom": {"HSE06": 0.014, "DD-PBE0": 0.014, "r²SCAN": 0.011, "PBEsol": 0.011, "PBEsol on the mesh": 0.013}, "spin_in_its_sphere_in_HSE06": {"s": -0.001, "p": 0.007, "d": 0.007}, "isotropic_a_MHz": {"HSE06": -49.2, "DD-PBE0": -49.9, "r²SCAN": -91.2, "PBEsol": -93.1, "PBEsol on the mesh": -80.9}, "axial_b_MHz": {"HSE06": 13.9, "DD-PBE0": 13.8, "r²SCAN": 11.3, "PBEsol": 10.4, "PBEsol on the mesh": 11.6}, "principal_values_in_HSE06_MHz": [-64.2, -62.0, -21.4], "axis_of_b_in_HSE06": "0.74 0.65 0.14", "quadrupole_coupling_eQVzz/h_MHz": {"HSE06": -284, "DD-PBE0": -283, "r²SCAN": -273, "PBEsol": -265, "PBEsol on the mesh": -264}, "η_in_HSE06": 0.61}, {"nucleus": "¹¹⁵In", "count": 1, "place_Å": "-1.96 1.56 -1.44", "from_the_nearest_atom_with_the_most_spin_Å": 2.4, "neighbours": "5 O at 2.14 to 2.22 Å and 1 C at 2.40 Å", "spin_on_each_atom": {"HSE06": 0.009, "DD-PBE0": 0.009, "r²SCAN": 0.006, "PBEsol": 0.009, "PBEsol on the mesh": 0.009}, "spin_in_its_sphere_in_HSE06": {"s": -0.001, "p": 0.003, "d": 0.005}, "isotropic_a_MHz": {"HSE06": -32.2, "DD-PBE0": -31.5, "r²SCAN": -59.8, "PBEsol": -20.2, "PBEsol on the mesh": -18.9}, "axial_b_MHz": {"HSE06": 8.88, "DD-PBE0": 8.86, "r²SCAN": 7.23, "PBEsol": 7.54, "PBEsol on the mesh": 7.63}, "principal_values_in_HSE06_MHz": [-42.0, -40.2, -14.4], "axis_of_b_in_HSE06": "0.73 -0.54 0.43", "quadrupole_coupling_eQVzz/h_MHz": {"HSE06": -98.2, "DD-PBE0": -98.1, "r²SCAN": -93.8, "PBEsol": -97.4, "PBEsol on the mesh": -97.3}, "η_in_HSE06": 0.55}, {"nucleus": "¹⁷O", "count": 1, "place_Å": "1.73 0.35 1.72", "from_the_nearest_atom_with_the_most_spin_Å": 2.83, "neighbours": "4 In at 2.18 to 2.25 Å and 1 H at 2.19 Å", "spin_on_each_atom": {"HSE06": 0.033, "DD-PBE0": 0.033, "r²SCAN": 0.039, "PBEsol": 0.05, "PBEsol on the mesh": 0.046}, "spin_in_its_sphere_in_HSE06": {"s": 0.002, "p": 0.028}, "isotropic_a_MHz": {"HSE06": -14.6, "DD-PBE0": -14.5, "r²SCAN": -16.3, "PBEsol": -13.6, "PBEsol on the mesh": -12.3}, "core's_part_of_a_in_HSE06_MHz": 4.59, "axial_b_MHz": {"HSE06": -5.87, "DD-PBE0": -5.94, "r²SCAN": -6.86, "PBEsol": -8.13, "PBEsol on the mesh": -7.66}, "principal_values_in_HSE06_MHz": [-26.3, -8.73, -8.7], "axis_of_b_in_HSE06": "0.91 -0.13 0.40", "quadrupole_coupling_eQVzz/h_MHz": {"HSE06": 1.38, "DD-PBE0": 1.38, "r²SCAN": 1.32, "PBEsol": 1.01, "PBEsol on the mesh": 1.01}, "η_in_HSE06": 0.25}], "agreement_between_methods": {"about": "Each is against HSE06. The overlap is 1 − Σ|s − s′|/Σ(|s| + |s′|) over all atoms, and is 1 where their spins are the same. The counts and the mean are over the shells above that have a principal value of 5 MHz or more in HSE06, and the mean is of the changes' sizes, in the principal value whose axis lies nearest to that of HSE06's largest. DD-PBE0 has nearly HSE06's share of exact exchange in this host, so their agreement is little test.", "DD-PBE0": {"overlap_of_the_atoms'_spins": 1.0, "shells_with_the_same_sign_of_a": "8 of 8", "same_strongest_shell": true, "mean_change_in_the_largest_principal_value_percent": 1}, "r²SCAN": {"overlap_of_the_atoms'_spins": 0.97, "shells_with_the_same_sign_of_a": "7 of 8", "same_strongest_shell": true, "mean_change_in_the_largest_principal_value_percent": 28}, "PBEsol": {"overlap_of_the_atoms'_spins": 0.91, "shells_with_the_same_sign_of_a": "8 of 8", "same_strongest_shell": true, "mean_change_in_the_largest_principal_value_percent": 24}}, "host_crystal": {"space_group": "Ia-3", "primitive_cell_Å": ["5.0785 5.0785 5.0785", "5.0785 -5.0785 -5.0785", "-5.0785 5.0785 -5.0785"], "supercell_matrix": [[-1, 1, 0], [-1, -1, -2], [-1, -2, -1]], "nearest_image_Å": 14.4}, "run_times": ["a rough start in PBEsol or PBEsol+U, an HSE06 relaxation, and the couplings in HSE06 and then in the three other methods, and in PBEsol on a mesh, in VASP (161 atoms): 9,788 s on 32 vCPUs (AMD EPYC)."]}